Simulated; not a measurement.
{"formula": "Rb3Ag2PdF9", "space_group": "P-3m1", "property": "Bader charges", "method": {"name": "r²SCAN, with Bader's analysis of the density", "program": "our DFT code", "known_error": "In our tests on over 100 crystals, our DFT code's and VASP's mean charges of an element differed by 0.01 e in the median, and by about 0.3 e at most, in perchlorates, where our DFT code's match a calculation with all the electrons."}, "notes": ["Sites are numbered by element in the order of the structure's list, and are given only where an element's atoms differ by 0.05 e or more.", "A Bader charge is not an oxidation state: in a salt it's usually smaller, and in an alloy it also counts how the atoms share the space.", "Our own script averages the atoms' charges, and gives any maximum of the density on a bond between two like atoms of a non-metal or metalloid to those atoms.", "Electrons between the atoms, as in an electride, count as an atom's unless the density has a maximum there.", "The remaining notes are on the crystal's structure and ground state.", "Without a U, r²SCAN can turn an insulating oxide or halide with moments into a metal.", "r²SCAN can give a metal moments that are too large, or that the real one lacks, and can choose the wrong order."], "structure": {"cell": {"a": 6.144, "c": 7.533}, "sites": [["Rb", "1a", 0, 0, 0], ["Rb", "2d", "1/3", "2/3", 0.3133], ["Ag", "2d", "1/3", "2/3", 0.8232], ["Pd", "1b", 0, 0, 0.5], ["F", "3e", 0.5, 0, 0], ["F", "6i", 0.1572, 0.8428, 0.6533]], "relaxed_in": "r²SCAN", "starting_structure": "a calculated one from the Alexandria database"}, "values": {"mean_charges_e": {"Rb": 0.91, "Ag": 1.06, "Pd": 1.52, "F": -0.71}, "charges_of_unlike_sites_e": {"F1": -0.76, "F2": -0.68}, "mean_basin_volumes_Å3": {"Rb": 24.8, "Ag": 15.4, "Pd": 12.2, "F": 14.3}}, "ground_state": {"method": "r²SCAN", "program": "our DFT code", "energy_above_hull_meV_per_atom": 0, "magnetic_order": "ferrimagnetic"}, "run_times": {"this_property": ["Our DFT code, r²SCAN single point with Bader charges (15 atoms, 448 k-points, spin-polarised): 70 s on 16 vCPUs (Intel Xeon)."]}}